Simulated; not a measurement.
{"formula": "V5Mo2Al", "space_group": "I4/mmm", "property": "optical response and colour of a metal", "method": {"name": "r²SCAN", "program": "dft", "known_error": "In our tests on 21 metals, its reflectance near 633 nm missed the measured one by 4 percentage points in the median, but by 19 to 28 in copper, TiN and AuAl₂, and in an earlier test by 38 in VN."}, "notes": ["The spectrum is that of independent particles, without local fields or spin–orbit coupling. The free electrons' damping isn't calculated, but taken as 0.1 eV. The transitions between bands are smeared by 0.1 eV, and their lifetimes, which would smooth peaks and dips, are left out.", "A reflectance is a flat surface's at normal incidence, and the colour is that of its mirror reflection in daylight. They and ε are means over polarisations. The film is free-standing and has that mean ε, and the sunlight is AM1.5G. The sphere is far smaller than the wavelength, and a value for a range is a mean over photon energy. The dip is the lowest clear local minimum from 390 to 750 nm, and its place is only rough.", "The lowest plasmon is taken as the first energy at which ε₁ rises through zero with an ε₂ under 2, or under 5 if that zero is sharp. The strongest peak of energy loss can lie far higher. Over 8 eV ε₁ often grazes zero, so the plasmon can be many eV wide, and another zero could have counted. Its energy hasn't been tested against measurement."], "structure": {"cell": {"a": 6.051, "c": 6.108}, "sites": [["V", "2a", 0, 0, 0], ["V", "8f", 0.25, 0.25, 0.25], ["Mo", "4c", 0, 0.5, 0], ["Al", "2b", 0, 0, 0.5]], "relaxed_in": "r²SCAN", "starting_structure": "a calculated one from the Alexandria database"}, "values": {"unscreened_plasma_energy_of_free_electrons_eV": 4.61, "least_unscreened_plasma_energy_over_polarisations_eV": 4.52, "polarisation_of_plasmon_and_onset": "none, as they are those of the mean ε", "lowest_plasmon_eV": 21.69, "interband_onset_eV": null, "reflectance_percent": {"450 nm": 56, "550 nm": 54, "633 nm": 57, "650 nm": 58}, "permittivity_at_633_nm": {"ε1": -0.74, "ε2": 24}, "dip_in_reflectance": {"wavelength_nm": 480, "reflectance_percent": 54}, "interband_ε2": {"0.5 eV": 63, "0.75 eV": 66, "1 eV": 71, "1.25 eV": 44, "1.5 eV": 37, "2 eV": 23, "3 eV": 27, "5 eV": 10}, "plasmonic_quality_−ε1/ε2_at_633_nm": 0.03, "colour_CIELAB": {"L*": 79, "a*": 2, "b*": -1, "C*": 2}, "sunlight_absorbed_by_an_opaque_piece_percent": 36, "daylight_through_a_10_nm_film_percent": 18, "width_of_hyperbolic_range_eV": 0.0, "absorption_of_a_small_sphere_in_water_um2_per_um3": {"400 to 700 nm": 9.8, "700 to 1350 nm": 3.6}, "mean_interband_ε2_from_800_to_2500_nm": 56}, "ground_state": {"method": "r²SCAN", "program": "dft", "energy_above_hull_meV_per_atom": 40, "magnetic_order": "none"}, "notes_on_the_results": {"notes": ["The free electrons' plasma energy is 4.61 eV (4.5 across c and 4.8 along c). The mean ε₁ first rises through zero at 0.66 eV, but with an ε₂ of 65 that is too damped to count as a plasmon. The lowest zero that is sharp, or has little loss, is the plasmon at 21.69 eV.", "Up to 8 eV, the mean ε₂ of the transitions between bands has a local peak of 77 at 0.9 eV. It is already over 1 at 0.3 eV, the lowest energy that is looked at, so no onset is given. A clear window, in which it stays under 1 just above the plasmon, is looked for only where the plasmon lies under 5 eV.", "At 633 nm, by axis, ε is 0.37 + 24i across c and −2.9 + 23i along c.", "The absorption of a small sphere of it in water has no strong, clear peak between 0.5 and 5 eV, but rises to 43 μm² per μm³ by 5 eV. The sphere's plasmon needs ε₁ near −3.5 and a small ε₂.", "From 2.93 eV to 3.19 eV, ε₁ is negative for one polarisation and positive for another, and that is the widest of several such stretches. But to count as hyperbolic it has to be larger in size than ε₂ in both, and no such range is 0.05 eV wide. Within that stretch it comes nearest at 3.00 eV, where ε is 2.4 + 26i across c and −2.6 + 29i along c."]}, "run_times": {"this_property": ["r²SCAN single point with independent-particle optics (8 atoms, 8×8×8 k-mesh, 120 bands, k·p interpolation between the k-points): 70 s on 4 vCPUs (AMD EPYC)."]}}